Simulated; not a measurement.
{"material": "amorphous SiO₂/largely crystalline HfO₂ with an oxide layer of Zr", "family": "dipole layers between amorphous silica and largely crystalline hafnia", "design": {"dopant": "Zr", "codopant": null, "share": 50}, "added_cations_1e14_per_cm2": {"Zr": 7.26}, "method": "Learned potentials made this structure. NEP89 quenched the two films, and PET-MAD relaxed them, and then, with every mass set to 25 u, melted the middle of the stack at 5000 K, held it at 3200 K for 4.5 ps, cooled it to 1400 K in 9 ps and then to 100 K, and relaxed it. r²SCAN at 500 eV (PAW, Γ point, dipole correction) then relaxed it for up to 12 steps, towards 0.12 eV/Å. Atoms tagged 0 stayed where the potentials put them, and those tagged 2 moved as one body. The undoped stacks' and crystalline oxides' values were calculated beforehand in the DFT code, with the same PAW files. A threshold shift is the vacuum step of a blank, which is the same stack with a layer of HfO₂, less this stack's.", "check_against_measurements": "This method missed its check: for six elements, differences between mean shifts were 0.32 V off, where 0.25 was allowed and predicting no change gives 0.44. That supports a large change's direction, and not its size. The other quantities are unchecked. No measured shift was compared for Zr.", "limits": "There is no silicon channel, gate metal or fixed charge, and the layer was put at the interface by hand. The potentials have no explicit long-range electrostatics. PET-MAD's energies favour large dipoles more than r²SCAN's do, so it probably exaggerates differences between layers. The slab's free faces can set its gap. The melt's height is fixed by an assumed volume for each oxide, which the added thickness mostly repeats.", "note": "This is one small glass. Its step scatters from glass to glass by 0.6 to 1.2 V, depending on the layer, so only the mean of many is a prediction. A state's shares are as the DFT code divides it among the atoms, and another division would give other shares.", "zero_of_the_shifts": "The blank only adds HfO₂ to HfO₂, which should shift nothing, yet its vacuum step lies 0.26 ± 0.05 V from that of the stack with no layer, for an unknown cause. So the zero of these shifts is unsure by about that much, and those from the blank were mostly more negative than the measured ones. This layer's mean shift is negative from the blank and positive from the stack with no layer, so the calculation doesn't show which way it moves a threshold.", "threshold_shift_of_all_cells_V": {"mean": -0.075, "standard_error": 0.065, "cells": 125, "mean_from_the_stack_with_no_layer": 0.199}, "left_out_of_the_mean_because": "the gap was under 0.2 eV", "r2SCAN": {"vacuum_step_hafnia_less_silica_eV": -3.522, "slab_gap_eV": 0.035, "highest_filled_state_shares": {"O": 0.96, "Si": 0.04, "Hf": 0.0, "Zr": 0.0}, "lowest_empty_state_shares": {"O": 0.39, "Si": 0.0, "Hf": 0.41, "Zr": 0.2}, "threshold_shift_V": 2.515, "largest_force_left_eV_per_angstrom": 0.361, "dopants": {"Zr": {"effective_coordination_number": 5.08, "oxygen_bond_angstrom": 2.08, "share_of_its_oxygens_on_Si": 0.5, "share_of_its_oxygens_on_Hf": 0.4}}, "Si_O_Si_bridges": 39, "oxygens_on_one_Si": 18, "O_O_bonds": 0}, "structure_from_the_learned_potentials": {"cell_angstrom": [10.5, 10.5, 29.0], "elements": "O Si O Si O O O O O O Si O Si O O O O Si O Si O O O Si O O Si O O O O Si Si Si O O Si O Si O O O O O O O Si Si Si O Si O Si Si O Si O O O O Si O Si Si O O O O O O Si O O Hf O O Hf Hf Hf Hf O Hf O O Hf O Hf Hf Hf Hf O Hf O O O Hf O O Hf Hf O O O O O O O O O O O Hf Hf O O O O O Hf O Hf Hf O Hf Hf O O O Hf O O O O O O O Hf O O O O O O O O O O Zr Zr Zr Zr O O O O O Zr Zr O O O O Zr O Zr O O O", "tags": "011100111010010010100100011001100000111000110001110100000111101111111011211212222112122221111221122112222122121211212221211211122221121111121211111111111111111111111111", "positions_angstrom": [[3.092, 1.121, 7.507], [0.197, 7.702, 11.949], [5.267, 6.228, 9.645], [6.346, 7.178, 10.371], [2.183, 6.984, 5.715], [3.866, 6.94, 7.756], [1.901, 2.422, 9.375], [10.449, 6.852, 10.59], [3.612, 9.958, 11.161], [9.058, 6.115, 8.425], [4.992, 9.599, 11.881], [5.565, 9.463, 7.348], [1.804, 0.98, 8.472], [0.469, 4.609, 9.247], [3.583, 2.873, 5.693], [0.832, 9.074, 6.354], [8.353, 0.745, 12.156], [8.568, 6.41, 6.914], [1.704, 10.271, 9.53], [7.041, 9.083, 7.91], [3.903, 4.361, 7.99], [1.352, 3.86, 11.608], [1.005, 6.893, 8.027], [4.42, 4.039, 6.475], [9.868, 6.897, 6.025], [7.167, 5.963, 11.191], [5.814, 1.473, 15.272], [9.535, 0.22, 5.346], [8.294, 2.97, 7.975], [9.862, 0.082, 14.191], [5.655, 8.168, 11.455], [8.001, 0.454, 5.879], [0.483, 0.132, 6.081], [3.167, 1.306, 5.902], [6.786, 10.088, 5.141], [8.024, 4.979, 6.292], [4.061, 6.616, 16.824], [7.119, 4.643, 13.566], [7.543, 4.56, 11.992], [7.524, 7.674, 7.156], [7.779, 2.079, 5.7], [0.487, 0.898, 7.527], [7.016, 8.4, 9.433], [9.163, 4.509, 11.978], [7.997, 10.326, 7.408], [5.934, 3.531, 6.682], [3.774, 6.914, 6.112], [6.9, 1.533, 12.244], [2.014, 10.07, 11.106], [1.448, 8.666, 11.68], [7.532, 3.424, 6.624], [2.912, 6.651, 18.087], [3.947, 5.738, 8.863], [5.308, 9.598, 5.751], [4.627, 8.132, 5.4], [0.841, 7.464, 6.503], [4.285, 0.281, 5.334], [5.891, 0.444, 11.583], [9.502, 8.374, 16.011], [9.411, 8.682, 12.304], [8.832, 9.988, 13.066], [4.343, 5.45, 5.648], [0.013, 6.142, 9.101], [7.584, 5.421, 14.902], [6.972, 3.041, 11.592], [2.883, 9.996, 18.14], [1.333, 0.786, 11.959], [2.858, 5.173, 9.972], [0.505, 6.695, 13.261], [1.712, 0.873, 5.269], [1.722, 3.928, 10.004], [4.81, 2.698, 15.531], [3.75, 3.144, 21.853], [6.767, 8.458, 18.436], [5.604, 3.131, 18.215], [8.951, 8.391, 23.807], [1.435, 8.405, 18.492], [10.248, 3.14, 23.435], [2.336, 8.392, 22.334], [5.0, 3.14, 23.437], [6.471, 10.14, 22.045], [6.706, 1.42, 18.515], [6.982, 8.95, 16.51], [9.0, 6.639, 21.849], [9.422, 10.148, 19.801], [8.95, 1.393, 23.807], [10.247, 6.639, 23.435], [10.249, 10.139, 23.436], [7.585, 1.39, 22.332], [1.362, 4.912, 18.434], [2.847, 3.433, 18.074], [4.121, 3.186, 19.707], [0.832, 4.754, 16.338], [9.0, 10.139, 21.85], [3.702, 8.393, 23.811], [6.808, 4.813, 18.355], [0.287, 3.141, 18.179], [3.701, 4.897, 23.811], [2.335, 4.893, 22.336], [4.105, 6.592, 19.832], [3.655, 5.371, 15.933], [0.892, 4.89, 23.857], [3.701, 1.393, 23.81], [8.951, 4.892, 23.808], [1.222, 6.642, 22.046], [0.25, 6.696, 18.006], [9.001, 3.14, 21.849], [6.144, 8.389, 23.855], [7.92, 1.421, 20.18], [6.473, 3.14, 22.046], [7.637, 9.586, 14.12], [4.999, 10.139, 23.436], [1.421, 1.36, 18.366], [7.925, 8.444, 20.169], [6.143, 1.39, 23.858], [7.898, 6.652, 18.278], [1.222, 3.14, 22.048], [1.222, 10.142, 22.047], [7.586, 4.89, 22.332], [2.127, 10.328, 14.36], [2.334, 1.392, 22.336], [9.269, 6.662, 19.745], [10.449, 8.337, 19.952], [7.585, 8.391, 22.332], [4.143, 10.155, 19.754], [10.434, 4.943, 19.889], [5.182, 1.448, 20.019], [3.75, 10.141, 21.852], [4.998, 6.639, 23.435], [6.471, 6.64, 22.045], [3.751, 6.643, 21.851], [7.902, 4.841, 20.141], [7.496, 4.51, 16.275], [0.893, 8.39, 23.859], [8.196, 3.148, 18.182], [2.664, 1.414, 20.005], [9.373, 3.116, 19.811], [2.642, 4.954, 20.154], [1.68, 8.276, 16.368], [0.893, 1.39, 23.859], [2.66, 8.346, 20.164], [6.143, 4.889, 23.857], [5.202, 8.279, 19.82], [2.052, 3.12, 14.173], [5.387, 6.474, 17.81], [7.047, 1.316, 16.349], [6.474, 1.655, 13.812], [0.197, 6.955, 15.735], [3.056, 9.936, 15.974], [8.663, 10.235, 16.05], [5.959, 8.562, 14.837], [9.774, 1.438, 16.484], [5.25, 4.942, 19.884], [4.749, 9.281, 13.433], [4.947, 0.106, 15.539], [4.261, 8.042, 16.072], [0.239, 4.525, 13.071], [3.031, 3.396, 15.867], [6.66, 6.726, 14.924], [2.27, 1.432, 16.472], [8.19, 10.199, 18.219], [10.472, 1.398, 19.974], [9.546, 3.382, 16.272], [0.372, 10.117, 18.233], [1.029, 1.335, 13.809], [9.237, 5.601, 14.911], [5.614, 10.211, 18.352], [10.014, 3.009, 14.311]]}, "structure_after_r2SCAN": {"cell_angstrom": [10.5, 10.5, 29.0], "elements": "O Si O Si O O O O O O Si O Si O O O O Si O Si O O O Si O O Si O O O O Si Si Si O O Si O Si O O O O O O O Si Si Si O Si O Si Si O Si O O O O Si O Si Si O O O O O O Si O O Hf O O Hf Hf Hf Hf O Hf O O Hf O Hf Hf Hf Hf O Hf O O O Hf O O Hf Hf O O O O O O O O O O O Hf Hf O O O O O Hf O Hf Hf O Hf Hf O O O Hf O O O O O O O Hf O O O O O O O O O O Zr Zr Zr Zr O O O O O Zr Zr O O O O Zr O Zr O O O", "tags": "011100111010010010100100011001100000111000110001110100000111101111111011211212222112122221111221122112222122121211212221211211122221121111121211111111111111111111111111", "positions_angstrom": [[3.092, 1.121, 7.507], [0.626, 7.855, 11.688], [5.092, 6.419, 9.809], [6.339, 7.272, 10.379], [2.183, 6.984, 5.715], [3.866, 6.94, 7.756], [1.927, 2.366, 9.371], [10.676, 6.711, 10.615], [4.036, 9.914, 10.718], [9.058, 6.115, 8.425], [5.198, 9.712, 11.79], [5.565, 9.463, 7.348], [1.804, 0.98, 8.472], [0.509, 4.547, 9.209], [3.583, 2.873, 5.693], [0.832, 9.074, 6.354], [8.654, 0.864, 11.456], [8.568, 6.41, 6.914], [1.84, 10.129, 9.327], [7.041, 9.083, 7.91], [3.903, 4.361, 7.99], [1.446, 3.679, 11.573], [1.005, 6.893, 8.027], [4.42, 4.039, 6.475], [9.868, 6.897, 6.025], [7.245, 6.036, 10.954], [6.556, 1.746, 14.836], [9.535, 0.22, 5.346], [8.294, 2.97, 7.975], [10.182, 0.549, 13.575], [5.982, 8.247, 11.685], [8.001, 0.454, 5.879], [0.483, 0.132, 6.081], [3.167, 1.306, 5.902], [6.786, 10.088, 5.141], [8.024, 4.979, 6.292], [4.67, 6.862, 16.34], [7.333, 4.723, 13.241], [7.617, 4.602, 11.635], [7.524, 7.674, 7.156], [7.779, 2.079, 5.7], [0.487, 0.898, 7.527], [6.952, 8.478, 9.443], [9.218, 4.512, 11.488], [7.997, 10.326, 7.408], [5.934, 3.531, 6.682], [3.774, 6.914, 6.112], [7.249, 1.646, 11.815], [2.435, 10.011, 10.806], [1.999, 8.568, 11.37], [7.532, 3.424, 6.624], [3.547, 6.939, 17.625], [3.947, 5.738, 8.863], [5.308, 9.598, 5.751], [4.627, 8.132, 5.4], [0.841, 7.464, 6.503], [4.285, 0.281, 5.334], [6.109, 0.537, 11.541], [10.142, 8.728, 15.49], [9.957, 8.975, 11.831], [9.247, 10.272, 12.493], [4.343, 5.45, 5.648], [0.038, 6.068, 9.037], [7.942, 5.612, 14.448], [7.016, 3.134, 11.202], [3.609, 10.143, 17.61], [1.881, 0.758, 11.649], [2.864, 5.13, 9.97], [0.954, 6.981, 13.058], [1.712, 0.873, 5.269], [1.771, 3.865, 9.952], [5.665, 3.056, 15.024], [4.482, 3.454, 21.368], [7.477, 8.8, 17.922], [6.267, 3.422, 17.754], [9.682, 8.701, 23.322], [2.127, 8.698, 18.016], [10.979, 3.45, 22.95], [3.068, 8.702, 21.849], [5.731, 3.45, 22.952], [7.203, 10.45, 21.56], [7.386, 1.72, 18.068], [7.603, 9.2, 15.969], [9.732, 6.949, 21.364], [10.126, 10.446, 19.306], [9.682, 1.703, 23.322], [10.979, 6.949, 22.95], [10.98, 10.449, 22.951], [8.316, 1.7, 21.846], [1.991, 5.235, 17.942], [3.53, 3.849, 17.592], [4.788, 3.48, 19.216], [1.12, 5.175, 15.919], [9.731, 10.449, 21.365], [4.433, 8.703, 23.326], [7.455, 5.118, 17.915], [0.99, 3.419, 17.695], [4.433, 5.207, 23.326], [3.067, 5.203, 21.85], [4.785, 6.863, 19.337], [4.167, 5.658, 15.442], [1.623, 5.2, 23.372], [4.433, 1.703, 23.325], [9.683, 5.202, 23.323], [1.954, 6.952, 21.561], [0.887, 7.041, 17.616], [9.733, 3.45, 21.364], [6.876, 8.699, 23.37], [8.618, 1.712, 19.707], [7.204, 3.45, 21.561], [8.114, 9.733, 13.538], [5.73, 10.449, 22.951], [2.108, 1.642, 17.838], [8.63, 8.766, 19.684], [6.875, 1.7, 23.373], [8.533, 6.961, 17.814], [1.954, 3.45, 21.563], [1.954, 10.452, 21.562], [8.317, 5.2, 21.847], [2.288, 10.809, 14.229], [3.066, 1.702, 21.851], [9.96, 6.987, 19.25], [11.156, 8.665, 19.515], [8.316, 8.701, 21.847], [4.814, 10.42, 19.225], [11.122, 5.238, 19.417], [5.858, 1.74, 19.54], [4.482, 10.451, 21.367], [5.73, 6.949, 22.95], [7.203, 6.95, 21.56], [4.482, 6.953, 21.366], [8.606, 5.149, 19.674], [8.076, 4.783, 15.864], [1.625, 8.7, 23.374], [8.874, 3.435, 17.737], [3.355, 1.702, 19.478], [10.093, 3.411, 19.339], [3.312, 5.266, 19.691], [2.3, 8.466, 15.854], [1.625, 1.7, 23.374], [3.364, 8.64, 19.703], [6.875, 5.199, 23.372], [5.902, 8.544, 19.268], [2.756, 3.16, 13.951], [5.974, 6.6, 17.324], [7.772, 1.632, 15.933], [7.303, 1.84, 13.419], [0.825, 7.246, 15.247], [3.686, 10.211, 15.347], [9.307, 10.518, 15.496], [6.489, 8.795, 14.349], [10.512, 1.702, 15.985], [5.937, 5.218, 19.472], [4.704, 9.516, 13.337], [5.663, 0.416, 15.064], [4.91, 8.326, 15.714], [0.196, 4.935, 12.591], [3.868, 3.592, 15.446], [6.994, 6.905, 14.532], [3.287, 1.7, 16.213], [8.878, 10.47, 17.712], [11.165, 1.697, 19.508], [10.113, 3.63, 15.875], [1.077, 10.414, 17.758], [1.444, 1.824, 13.228], [9.531, 5.909, 14.188], [6.313, 10.525, 17.873], [10.497, 3.383, 13.872]]}, "run_times": ["melt and quench of 2 cells with the learned potential PET-MAD, 64 runs (168 atoms): 2,068 to 5,684 s each on 4 vCPUs (AMD EPYC, Intel Xeon).", "r²SCAN relaxation, 127 runs (168 atoms): 86 to 1,013 s each on 16 vCPUs (AMD EPYC, Intel Xeon).", "HSE06 single point, 4 runs (168 atoms): 453 to 601 s each on 16 vCPUs (AMD EPYC)."]}